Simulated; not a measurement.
{"material": "amorphous SiO₂/largely crystalline HfO₂ with an oxide layer of 50% Ge and 50% Sr", "family": "dipole layers between amorphous silica and largely crystalline hafnia", "design": {"dopant": "Ge", "codopant": "Sr", "share": 50}, "added_cations_1e14_per_cm2": {"Ge": 3.63, "Sr": 3.63}, "method": "Learned potentials made this structure. NEP89 quenched the two films, and PET-MAD relaxed them, and then, with every mass set to 25 u, melted the middle of the stack at 5000 K, held it at 3200 K for 4.5 ps, cooled it to 1400 K in 9 ps and then to 100 K, and relaxed it. r²SCAN at 500 eV (PAW, Γ point, dipole correction) then relaxed it for up to 12 steps, towards 0.12 eV/Å. Atoms tagged 0 stayed where the potentials put them, and those tagged 2 moved as one body. The undoped stacks' and crystalline oxides' values were calculated beforehand in the DFT code, with the same PAW files. A threshold shift is the vacuum step of a blank, which is the same stack with a layer of HfO₂, less this stack's.", "check_against_measurements": "This method missed its check: for six elements, differences between mean shifts were 0.32 V off, where 0.25 was allowed and predicting no change gives 0.44. That supports a large change's direction, and not its size. The other quantities are unchecked. No measured shift was compared for Ge. Measured with Sr alone, in other stacks: the most negative of five caps of unknown dose (Kirsch et al., Applied Physics Letters, 2008), whose shifts were 0.25 to 0.6 V in size (Sivasubramani et al., VLSI Symposium 2007).", "limits": "There is no silicon channel, gate metal or fixed charge, and the layer was put at the interface by hand. The potentials have no explicit long-range electrostatics. PET-MAD's energies favour large dipoles more than r²SCAN's do, so it probably exaggerates differences between layers. The slab's free faces can set its gap. The melt's height is fixed by an assumed volume for each oxide, which the added thickness mostly repeats.", "note": "This is one small glass. Its step scatters from glass to glass by 0.6 to 1.2 V, depending on the layer, so only the mean of many is a prediction. A state's shares are as the DFT code divides it among the atoms, and another division would give other shares.", "zero_of_the_shifts": "The blank only adds HfO₂ to HfO₂, which should shift nothing, yet its vacuum step lies 0.26 ± 0.05 V from that of the stack with no layer, for an unknown cause. So the zero of these shifts is unsure by about that much, and those from the blank were mostly more negative than the measured ones.", "threshold_shift_of_all_cells_V": {"mean": -0.64, "standard_error": 0.074, "cells": 128, "mean_from_the_stack_with_no_layer": -0.375}, "r2SCAN": {"vacuum_step_hafnia_less_silica_eV": -0.318, "slab_gap_eV": 3.741, "highest_filled_state_shares": {"Si": 0.0, "O": 0.94, "Hf": 0.03, "Sr": 0.02, "Ge": 0.0}, "lowest_empty_state_shares": {"Si": 0.09, "O": 0.63, "Hf": 0.05, "Sr": 0.04, "Ge": 0.2}, "threshold_shift_V": -1.309, "largest_force_left_eV_per_angstrom": 0.71, "dopants": {"Ge": {"effective_coordination_number": 4.15, "oxygen_bond_angstrom": 1.767, "share_of_its_oxygens_on_Si": 0.69, "share_of_its_oxygens_on_Hf": 0.31}, "Sr": {"effective_coordination_number": 5.4, "oxygen_bond_angstrom": 2.549, "share_of_its_oxygens_on_Si": 0.47, "share_of_its_oxygens_on_Hf": 0.68}}, "Si_O_Si_bridges": 40, "oxygens_on_one_Si": 16, "O_O_bonds": 0}, "structure_from_the_learned_potentials": {"cell_angstrom": [10.5, 10.5, 29.0], "elements": "Si Si O O Si O O Si O Si Si Si O O O O Si Si O O O O Si O O O O O Si O Si O O O O O Si O Si O Si O O O O O O O O O Si O Si Si Si Si O Si O O O O O Si Si O O O O O O Si O O O O O O Hf O O O O O Hf O O Hf O Hf O O Hf O O O Hf Hf O Hf Hf O O Hf O O O O Hf Hf O Hf Hf Hf O O O O Hf O O O O O O O Hf O Hf Hf O O Hf O O O O Hf Hf Hf O Hf O O O Sr Sr O O O O Ge O Ge O O O Ge O Sr Ge O Sr O", "tags": "10011110111001011101001010100101101010011100011111101000111000010011101011221221211222222111112112122221121222212121111222111111212221212121112211111111111111111111", "positions_angstrom": [[9.408, 6.008, 11.148], [10.06, 7.42, 6.25], [2.42, 7.739, 7.388], [3.793, 8.932, 12.243], [4.272, 2.569, 15.895], [0.628, 3.414, 9.438], [6.128, 5.637, 10.118], [6.4, 3.985, 6.796], [5.742, 10.168, 10.64], [2.425, 1.44, 12.034], [8.15, 2.392, 11.333], [7.18, 6.887, 5.943], [9.618, 8.591, 7.301], [5.895, 9.538, 18.242], [2.889, 2.609, 8.312], [1.673, 7.813, 11.498], [0.513, 3.54, 11.043], [7.409, 4.798, 9.521], [6.654, 5.325, 5.853], [0.236, 5.1, 11.413], [2.307, 5.9, 5.592], [6.117, 7.909, 5.213], [4.877, 5.106, 11.032], [0.992, 3.598, 6.786], [7.403, 3.49, 10.454], [8.722, 7.001, 5.384], [9.683, 7.58, 11.101], [6.251, 1.048, 8.36], [8.091, 9.01, 7.666], [5.201, 4.258, 12.39], [3.432, 8.661, 8.238], [2.052, 0.752, 10.592], [4.095, 1.338, 12.096], [0.709, 1.144, 8.233], [7.346, 2.264, 12.738], [4.889, 4.062, 7.365], [9.524, 9.684, 13.679], [2.571, 5.163, 8.066], [4.986, 8.916, 5.838], [10.388, 9.751, 12.302], [1.536, 0.11, 9.193], [0.572, 9.406, 9.717], [0.806, 8.001, 5.345], [0.138, 6.085, 7.01], [6.625, 2.439, 6.215], [8.084, 9.083, 13.271], [7.985, 1.027, 10.516], [8.769, 5.626, 9.712], [1.899, 0.846, 13.402], [3.634, 8.087, 9.72], [3.26, 7.768, 11.247], [2.778, 10.134, 8.231], [0.344, 8.685, 11.155], [1.266, 2.675, 8.121], [3.678, 4.028, 8.432], [6.469, 0.862, 6.735], [4.056, 4.188, 9.991], [6.77, 8.779, 14.188], [9.35, 0.39, 14.788], [7.447, 4.266, 7.995], [7.717, 10.283, 6.679], [4.834, 8.659, 7.444], [3.55, 8.438, 5.151], [6.891, 0.223, 9.648], [1.484, 5.181, 6.841], [7.299, 7.582, 7.429], [1.814, 2.988, 11.866], [7.755, 9.448, 9.16], [5.466, 2.244, 14.712], [5.354, 0.035, 5.81], [5.676, 9.901, 13.674], [2.321, 7.546, 5.773], [5.422, 5.716, 16.826], [10.044, 4.732, 19.428], [3.671, 4.457, 23.798], [6.116, 7.951, 23.846], [4.945, 4.482, 19.492], [6.436, 6.199, 22.034], [7.553, 0.951, 22.313], [5.21, 2.91, 17.213], [3.715, 6.196, 21.837], [0.409, 10.048, 19.271], [2.673, 7.945, 20.287], [8.97, 9.699, 21.837], [7.553, 4.45, 22.32], [8.924, 7.952, 23.794], [3.67, 0.952, 23.789], [2.304, 7.948, 22.315], [6.111, 0.947, 23.838], [1.192, 4.306, 18.404], [2.598, 2.786, 18.146], [2.483, 1.138, 20.209], [8.95, 9.594, 19.612], [6.892, 4.556, 14.475], [8.918, 0.953, 23.79], [0.896, 0.379, 16.499], [5.858, 7.735, 17.201], [10.218, 6.199, 23.422], [10.291, 8.693, 14.753], [2.304, 4.45, 22.32], [4.969, 9.697, 23.417], [6.435, 2.701, 22.031], [1.19, 9.7, 22.035], [6.364, 4.487, 18.039], [0.556, 8.204, 16.916], [6.115, 4.446, 23.849], [4.902, 7.488, 19.099], [8.963, 2.704, 21.837], [4.967, 6.198, 23.425], [2.301, 0.951, 22.318], [3.714, 2.707, 21.839], [8.667, 6.252, 19.698], [7.556, 7.949, 22.319], [3.917, 2.644, 19.727], [1.185, 6.199, 22.028], [8.175, 0.932, 20.046], [3.967, 6.345, 11.613], [7.72, 8.054, 20.224], [8.894, 2.842, 19.581], [8.922, 4.457, 23.795], [3.717, 9.697, 21.833], [1.184, 2.7, 22.028], [0.127, 2.368, 18.631], [8.842, 9.88, 17.539], [2.446, 4.374, 20.205], [7.788, 2.992, 17.963], [1.626, 0.95, 18.365], [7.55, 6.244, 18.07], [10.217, 9.699, 23.424], [3.648, 6.114, 19.749], [0.866, 7.947, 23.845], [0.86, 0.951, 23.847], [4.966, 2.7, 23.424], [3.34, 3.721, 15.294], [0.865, 4.447, 23.845], [7.62, 4.452, 20.177], [3.674, 7.95, 23.788], [1.362, 8.224, 18.775], [10.215, 2.7, 23.422], [0.406, 6.583, 15.635], [2.109, 6.245, 18.393], [4.416, 9.619, 19.558], [6.44, 9.698, 22.026], [8.964, 6.201, 21.837], [9.119, 6.205, 14.836], [1.255, 2.492, 15.056], [2.794, 9.562, 15.141], [9.716, 2.696, 11.586], [10.11, 7.67, 19.513], [5.038, 1.045, 19.653], [4.383, 8.048, 16.032], [7.748, 5.961, 13.868], [6.997, 8.886, 15.763], [6.163, 3.279, 13.516], [3.475, 1.187, 16.107], [2.854, 9.69, 18.287], [0.643, 4.769, 16.54], [10.044, 9.78, 16.253], [8.26, 5.642, 12.235], [6.781, 0.849, 16.992], [4.903, 10.289, 12.146], [6.442, 7.184, 13.826], [4.133, 5.946, 14.748], [1.91, 6.781, 14.565]]}, "structure_after_r2SCAN": {"cell_angstrom": [10.5, 10.5, 29.0], "elements": "Si Si O O Si O O Si O Si Si Si O O O O Si Si O O O O Si O O O O O Si O Si O O O O O Si O Si O Si O O O O O O O O O Si O Si Si Si Si O Si O O O O O Si Si O O O O O O Si O O O O O O Hf O O O O O Hf O O Hf O Hf O O Hf O O O Hf Hf O Hf Hf O O Hf O O O O Hf Hf O Hf Hf Hf O O O O Hf O O O O O O O Hf O Hf Hf O O Hf O O O O Hf Hf Hf O Hf O O O Sr Sr O O O O Ge O Ge O O O Ge O Sr Ge O Sr O", "tags": "10011110111001011101001010100101101010011100011111101000111000010011101011221221211222222111112112122221121222212121111222111111212221212121112211111111111111111111", "positions_angstrom": [[9.398, 6.091, 11.073], [10.06, 7.42, 6.25], [2.42, 7.739, 7.388], [3.781, 9.041, 12.169], [4.539, 3.122, 15.925], [0.615, 3.468, 9.382], [6.153, 5.681, 10.03], [6.4, 3.985, 6.796], [5.751, 10.047, 10.526], [2.545, 1.575, 11.896], [8.212, 2.481, 11.372], [7.18, 6.887, 5.943], [9.618, 8.591, 7.301], [6.152, 10.343, 17.786], [2.889, 2.609, 8.312], [1.71, 7.765, 11.398], [0.528, 3.585, 10.983], [7.464, 4.877, 9.484], [6.654, 5.325, 5.853], [0.182, 5.126, 11.361], [2.307, 5.9, 5.592], [6.117, 7.909, 5.213], [4.933, 5.17, 10.992], [0.992, 3.598, 6.786], [7.58, 3.608, 10.45], [8.722, 7.001, 5.384], [9.699, 7.658, 11.147], [6.251, 1.048, 8.36], [8.091, 9.01, 7.666], [5.333, 4.316, 12.308], [3.432, 8.661, 8.238], [2.03, 0.812, 10.546], [4.202, 1.453, 11.795], [0.709, 1.144, 8.233], [7.56, 2.585, 12.848], [4.889, 4.062, 7.365], [9.625, 10.039, 13.445], [2.571, 5.163, 8.066], [4.986, 8.916, 5.838], [10.592, 9.878, 12.154], [1.542, 0.113, 9.173], [0.626, 9.366, 9.635], [0.806, 8.001, 5.345], [0.138, 6.085, 7.01], [6.625, 2.439, 6.215], [8.117, 9.697, 12.985], [7.841, 1.111, 10.626], [8.792, 5.781, 9.603], [2.171, 1.088, 13.347], [3.682, 8.077, 9.696], [3.305, 7.804, 11.236], [2.778, 10.134, 8.231], [0.423, 8.698, 11.096], [1.266, 2.675, 8.121], [3.678, 4.028, 8.432], [6.469, 0.862, 6.735], [4.075, 4.24, 9.98], [6.952, 9.216, 14.038], [9.724, 0.84, 14.423], [7.447, 4.266, 7.995], [7.717, 10.283, 6.679], [4.834, 8.659, 7.444], [3.55, 8.438, 5.151], [6.907, 0.24, 9.65], [1.484, 5.181, 6.841], [7.299, 7.582, 7.429], [1.893, 3.114, 11.749], [7.858, 9.528, 9.154], [5.743, 2.576, 14.812], [5.354, 0.035, 5.81], [5.67, 10.151, 13.55], [2.321, 7.546, 5.773], [5.342, 6.461, 17.397], [10.531, 5.418, 19.07], [4.198, 5.155, 23.366], [6.643, 8.649, 23.413], [5.543, 5.072, 19.5], [6.963, 6.898, 21.601], [8.08, 1.65, 21.881], [5.541, 3.58, 17.172], [4.242, 6.894, 21.405], [0.938, 10.719, 18.841], [3.118, 8.582, 19.851], [9.497, 10.397, 21.404], [8.08, 5.149, 21.887], [9.451, 8.65, 23.362], [4.197, 1.65, 23.356], [2.831, 8.647, 21.883], [6.638, 1.645, 23.406], [1.695, 5.028, 18.06], [3.072, 3.534, 17.801], [3.094, 1.69, 19.722], [9.529, 10.289, 19.244], [6.953, 5.009, 14.465], [9.444, 1.652, 23.358], [1.19, 1.023, 16.131], [6.308, 8.46, 17.14], [10.745, 6.897, 22.99], [10.123, 8.986, 14.6], [2.831, 5.149, 21.887], [5.496, 10.395, 22.985], [6.962, 3.4, 21.599], [1.717, 10.398, 21.603], [6.842, 5.124, 17.979], [1.114, 8.889, 16.422], [6.642, 5.144, 23.417], [5.496, 8.421, 19.117], [9.49, 3.403, 21.405], [5.494, 6.896, 22.993], [2.828, 1.649, 21.885], [4.241, 3.405, 21.406], [9.163, 6.966, 19.288], [8.083, 8.647, 21.886], [4.461, 3.324, 19.333], [1.712, 6.897, 21.596], [8.715, 1.626, 19.616], [4.067, 6.415, 11.61], [8.244, 8.749, 19.778], [9.449, 3.51, 19.168], [9.449, 5.155, 23.363], [4.244, 10.395, 21.4], [1.711, 3.398, 21.596], [0.64, 3.048, 18.209], [9.245, 10.466, 17.205], [2.968, 5.151, 19.77], [8.256, 3.674, 17.599], [2.171, 1.625, 17.863], [7.94, 6.88, 17.644], [10.744, 10.397, 22.992], [4.29, 6.79, 19.174], [1.393, 8.645, 23.413], [1.387, 1.649, 23.414], [5.493, 3.398, 22.992], [3.714, 4.202, 15.079], [1.392, 5.145, 23.413], [8.118, 5.146, 19.727], [4.2, 8.648, 23.355], [1.885, 8.869, 18.342], [10.742, 3.398, 22.99], [0.716, 7.169, 15.27], [2.629, 6.941, 17.889], [4.777, 10.425, 19.254], [6.967, 10.396, 21.593], [9.49, 6.9, 21.404], [9.5, 6.394, 14.455], [1.529, 3.058, 14.699], [3.254, 10.073, 15.094], [9.819, 2.631, 11.523], [10.582, 8.323, 18.972], [5.637, 1.773, 19.383], [4.882, 8.554, 15.856], [7.961, 6.288, 13.759], [7.386, 9.44, 15.545], [6.341, 3.612, 13.554], [3.672, 1.78, 16.181], [3.3, 10.295, 17.825], [1.078, 5.402, 16.185], [10.418, 10.323, 15.91], [8.204, 5.745, 12.114], [7.31, 1.532, 16.717], [4.91, 10.366, 11.992], [6.748, 7.587, 13.747], [4.384, 6.477, 14.87], [2.238, 7.346, 14.233]]}, "run_times": ["melt and quench of 2 cells with the learned potential PET-MAD, 64 runs (164 atoms): 3,518 to 6,139 s each on 4 vCPUs (AMD EPYC).", "r²SCAN relaxation, 128 runs (164 atoms): 112 to 991 s each on 16 vCPUs (AMD EPYC, Intel Xeon).", "HSE06 single point, 4 runs (164 atoms): 433 to 729 s each on 16 vCPUs (AMD EPYC, Intel Xeon)."]}